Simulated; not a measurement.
{"formula": "ScHf3Ir2", "space_group": "Pmc2_1", "property": "Bader charges", "method": {"name": "r²SCAN, with Bader's analysis of the density", "program": "our DFT code", "known_error": "In our tests on over 100 crystals, our DFT code's and VASP's mean charges of an element differed by 0.01 e in the median, and by about 0.3 e at most, in perchlorates, where our DFT code's match a calculation with all the electrons."}, "notes": ["Sites are numbered by element in the order of the structure's list, and are given only where an element's atoms differ by 0.05 e or more.", "A Bader charge is not an oxidation state: in a salt it's usually smaller, and in an alloy it also counts how the atoms share the space.", "Our own script averages the atoms' charges, and gives any maximum of the density on a bond between two like atoms of a non-metal or metalloid to those atoms.", "Electrons between the atoms, as in an electride, count as an atom's unless the density has a maximum there.", "The values leave out spin–orbit coupling."], "values": {"mean_charges_e": {"Sc": 1.54, "Hf": 1.46, "Ir": -2.97}, "charges_of_unlike_sites_e": {"Hf1": 1.46, "Hf2": 1.43, "Hf3": 1.5}, "mean_basin_volumes_Å3": {"Sc": 11.6, "Hf": 15.1, "Ir": 31.3}}, "structure": {"cell": {"a": 4.5, "b": 8.074, "c": 6.591}, "sites": [["Sc", "2a", 0, 0.0744, 0], ["Hf", "2a", 0, 0.3283, 0.3639], ["Hf", "2b", 0.5, 0.1684, 0.6601], ["Hf", "2b", 0.5, 0.4251, 0.0195], ["Ir", "2a", 0, 0.3421, 0.7654], ["Ir", "2b", 0.5, 0.1648, 0.2607]], "relaxed_in": "r²SCAN", "starting_structure": "a calculated one from the Alexandria database"}, "ground_state": {"method": "r²SCAN", "program": "our DFT code", "energy_above_hull_meV_per_atom": 0, "magnetic_order": "none"}, "run_times": {"this_property": ["Our DFT code, r²SCAN single point with Bader charges (12 atoms, 360 k-points): 2.0 min on 4 vCPUs (AMD EPYC)."]}}